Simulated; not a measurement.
{"formula": "GdMoB4", "space_group": "Pbam", "property": "orbital make-up of the electronic states", "method": {"name": "r²SCAN, with Löwdin's projections of the states", "program": "our DFT code", "known_error": "In our tests on 61 crystals, our DFT code and VASP agreed within 0.05 eV on a centre and 1 point on a share nine times in ten, but another choice of orbitals often changes a share by 10 to 60% of itself, and typically moves a centre by 0.1 eV, or by 0.3 for an early metal's d and 0.7 for a metal's p."}, "notes": ["Our DFT code projects the states on free atoms' orbitals, made orthogonal by Löwdin's method, and our own script averages over energy, so counts and shares are approximate.", "A shell's centre is the mean energy of the middle 80% of its filled states, over all its element's atoms, and its marks are the means around their 10% and 90% points. Its count includes its share of the bonds, so a formally empty shell has one too.", "r²SCAN puts Gd's filled 4f states about 3 eV too high, and its empty ones too low.", "The shares of the highest filled and the lowest empty state are means over any states that are degenerate with them. Those within 0.3 eV can differ, since a flatter band nearby can outweigh that state.", "The rest of the states lies in shells that aren't named, such as most elements' outer s, or in no orbital, as between the atoms. Most metals' empty p shells aren't projected on, so their neighbours' counts and shares take in part of that weight.", "The d shell of Gd is wide enough to take in part of the neighbours' states, so its weight in the filled states can be too high.", "These states are calculated without spin–orbit coupling, which would split Gd 4f.", "The remaining notes are on the crystal's structure and ground state.", "In an intermetallic compound, boride, carbide or silicide of a transition metal, the gap in r²SCAN can be too wide as well as too narrow.", "r²SCAN can choose the wrong magnetic order, or give one to a crystal that really has none."], "caution": "The crystal's structure or ground state is in some doubt; see the notes after the results.", "values": {"filled_shells": {"Gd 5d": {"electrons_per_atom": 2.0, "centre_eV": -3.78, "lower_mark_eV": -9.4, "upper_mark_eV": -1.1}, "Gd 4f": {"electrons_per_atom": 7.1, "centre_eV": -4.51, "lower_mark_eV": -4.7, "upper_mark_eV": -4.3}, "Mo 4d": {"electrons_per_atom": 5.0, "centre_eV": -3.18, "lower_mark_eV": -7.7, "upper_mark_eV": -0.8}, "B 2p": {"electrons_per_atom": 2.4, "centre_eV": -4.25, "lower_mark_eV": -8.9, "upper_mark_eV": -1.6}}, "shares_within_0.3_eV_of_the_valence_band_top_percent": {"Mo 4d": 54, "B 2p": 30, "Gd 5d": 8, "Gd 4f": 2, "the rest": 7}, "shares_within_0.3_eV_of_the_conduction_band_bottom_percent": {"Mo 4d": 43, "Gd 5d": 25, "B 2p": 24, "Gd 4f": 4, "the rest": 5}, "shares_of_the_highest_filled_state_percent": {"Mo 4d": 55, "B 2p": 30, "Gd 5d": 2, "Gd 4f": 2, "the rest": 11}, "shares_of_the_lowest_empty_state_percent": {"Mo 4d": 41, "Gd 5d": 30, "B 2p": 25, "Gd 4f": 1, "the rest": 3}, "other_spins_edge_below_the_valence_band_top_eV": 0.33, "other_spins_edge_above_the_conduction_band_bottom_eV": 0.01, "top_and_bottom_have_opposite_spins": false}, "structure": {"cell": {"a": 6.044, "b": 11.686, "c": 3.645}, "sites": [["Gd", "4g", 0.1265, 0.1498, 0], ["Mo", "4g", 0.1278, 0.4172, 0], ["B", "4h", 0.0245, 0.6926, 0.5], ["B", "4h", 0.1135, 0.547, 0.5], ["B", "4h", 0.1348, 0.968, 0.5], ["B", "4h", 0.2155, 0.8145, 0.5]], "relaxed_in": "r²SCAN", "starting_structure": "a calculated one from the Materials Project"}, "ground_state": {"method": "r²SCAN", "program": "our DFT code", "energy_above_hull_meV_per_atom": 0, "magnetic_order": "ferromagnetic", "kind_of_order_is_decided_in_this_method": false}, "notes_on_the_results": {"notes": ["Energies are from the valence-band top, and states are counted down to −12 eV, or −17 for Gd 5d, Mo 4d and B 2p. A shell may have gaps between its marks, so its centre is a mean and needn't be a level. Weight in a distant band can pull a mark far out, and the centre too.", "The remaining notes are on the crystal's structure and ground state.", "The magnetic order is undecided, since the lowest states are too close to rank with confidence.", "The gap depends on the order: in r²SCAN and on the same k-points, another state, with opposed spins and no net moment, has a gap that is 0.17 eV wider."]}, "run_times": {"this_property": ["Our DFT code, r²SCAN single point with density of states (24 atoms, 120 k-points, 675-point k-mesh for the density of states, spin-polarised): 73 s on 16 vCPUs (AMD EPYC)."]}}